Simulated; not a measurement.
{"formula": "C8H13NO5S", "space_group": "Cmc2_1", "property": "spin–orbit splittings at the band edges", "method": {"name": "r²SCAN with spin–orbit coupling", "program": "dft", "known_error": "In our tests on 11 semiconductors with no atom heavier than tellurium, r²SCAN's split-off energies were typically 5% under the measured ones (in Carrier and Wei, arXiv:cond-mat/0403409), while its gaps are usually too narrow, and its spin splittings have had only one test against measurement (Sakano et al., arXiv:1205.3005)."}, "notes": ["The bands, and so the gap, were made self-consistent with spin–orbit coupling, with no atom moved.", "Coordinates of k are in the reciprocal axes of the conventional cell.", "The remaining notes are on the crystal's structure and ground state.", "In a crystal of molecules, the gap in r²SCAN+rVV10 was typically 35 to 45% narrower than by G₀W₀ in our tests."], "structure": {"cell": {"a": 19.293, "b": 8.072, "c": 6.377}, "sites": [["C", "8b", 0.0619, 0.2104, 0], ["C", "8b", 0.0704, 0.332, 0.1818], ["C", "8b", 0.1251, 0.2193, 0.8611], ["C", "8b", 0.2435, 0.1541, 0.8396], ["H", "4a", 0, 0.1813, 0.7452], ["H", "8b", 0.0606, 0.0842, 0.0651], ["H", "8b", 0.0705, 0.4613, 0.1312], ["H", "8b", 0.1165, 0.3048, 0.2744], ["H", "8b", 0.218, 0.4065, 0.4375], ["H", "8b", 0.2371, 0.0906, 0.69], ["H", "8b", 0.2412, 0.2178, 0.3113], ["O", "4a", 0, 0.1285, 0.4265], ["O", "8b", 0.1283, 0.2818, 0.6889], ["O", "8b", 0.1797, 0.1479, 0.9559], ["N", "4a", 0, 0.2496, 0.8799], ["S", "4a", 0, 0.3088, 0.368]], "relaxed_in": "r²SCAN+rVV10", "starting_structure": "a measured one from the Crystallography Open Database"}, "values": {"r²SCAN_gap_without_the_coupling_eV": 3.73, "r²SCAN_gap_with_the_coupling_eV": 3.73, "valence_top_at": "near k = (0.17, 0.5, 0)", "conduction_bottom_at": "zone-boundary point k = (1, 0, 0)", "valence_spin_splitting_meV": 0, "valence_spin_splitting_coefficient_α_eV_Å": "under 0.05", "conduction_spin_splitting_meV": 0, "conduction_spin_splitting_coefficient_α_eV_Å": "under 0.05"}, "ground_state": {"method": "r²SCAN+rVV10", "program": "dft", "energy_above_hull_meV_per_atom": 234, "magnetic_order": "none"}, "notes_on_the_results": {"notes": ["Without the coupling, neither edge is a threefold level that lies clear of the other bands, so no split-off energy is given.", "Spins at the valence edge: the band's two branches lie within 1 meV of each other. Near the zone-boundary point k = (0.5, 0.5, 0) they have no splitting that is linear in k, or one with a coefficient under 0.05 eV Å.", "Spins at the conduction edge: the band's two branches lie within 1 meV of each other. Near the zone-boundary point k = (1, 0, 0) they have no splitting that is linear in k, or one with a coefficient under 0.05 eV Å. The fit gives about 0.006, which is too small to be resolved here.", "The remaining notes are on the crystal's structure and ground state.", "Its volume ends 7% smaller than in the measured structure from which it began. The calculation leaves out thermal and zero-point expansion."]}, "run_times": {"this_property": ["r²SCAN single point (56 atoms, 24 k-points): 35 s on 4 vCPUs (Intel Xeon).", "r²SCAN single point (56 atoms, 80 k-points): 12 s on 16 vCPUs (AMD EPYC).", "r²SCAN single point with band energies, 3 runs (56 atoms, 24 k-points): from 8 s (bands at 17 k-points) to 37 s (bands at 47 k-points) on 16 vCPUs, summing to 55 s.", "r²SCAN+SOC single point with band energies (56 atoms, 24 k-points, with a search for the band edges over many further k-points): 87 s on 16 vCPUs (AMD EPYC).", "Together these used 43 vCPU-minutes."]}}